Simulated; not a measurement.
{"formula": "Ta4CoB", "space_group": "P4/mcc", "property": "Bader charges", "method": {"name": "r²SCAN, with Bader's analysis of the density", "program": "our DFT code", "known_error": "In our tests on over 100 crystals, our DFT code's and VASP's mean charges of an element differed by 0.01 e in the median, and by about 0.3 e at most, in perchlorates, where our DFT code's match a calculation with all the electrons."}, "notes": ["A Bader charge is not an oxidation state: in a salt it's usually smaller, and in an alloy it also counts how the atoms share the space.", "Our own script averages the atoms' charges, and gives any maximum of the density on a bond between two like atoms of a non-metal or metalloid to those atoms.", "Electrons between the atoms, as in an electride, count as an atom's unless the density has a maximum there.", "The values leave out spin–orbit coupling.", "The remaining notes are on the crystal's structure and ground state.", "r²SCAN puts the magnetic metals Cr, Fe and Co too low in energy beside many of their compounds, so one that has been made can seem unstable, most of all where that element is among its competing phases."], "values": {"mean_charges_e": {"Ta": 0.7, "Co": -1.26, "B": -1.55}, "mean_basin_volumes_Å3": {"Ta": 15.3, "Co": 13.9, "B": 11.8}}, "structure": {"cell": {"a": 5.934, "c": 4.93}, "sites": [["Ta", "8m", 0.1711, 0.3453, 0], ["Co", "2a", 0, 0, 0.25], ["B", "2c", 0.5, 0.5, 0.25]], "relaxed_in": "r²SCAN", "starting_structure": "a guess, made by putting other elements into a structure that a learned potential had relaxed, and scaling its cell"}, "ground_state": {"method": "r²SCAN", "program": "our DFT code", "energy_above_hull_meV_per_atom": 60, "magnetic_order": "none"}, "run_times": {"this_property": ["Our DFT code, r²SCAN single point with Bader charges (12 atoms, 490 k-points): 71 s on 4 vCPUs (AMD EPYC)."]}}